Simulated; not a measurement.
{"formula": "MnPu2N2Te2", "space_group": "C2/m", "property": "relaxed structure and formation energy", "method": {"name": "r²SCAN", "program": "dft", "known_error": "On compounds of Pa to Cm in our tests, with or without rVV10, it missed over 50 measured formation enthalpies by 0.07 to 0.08 eV per atom and 147 volumes by 2.2% on average."}, "notes": ["A learned potential took the relaxation's first steps, and DFT finished it. No distortion of lower symmetry was looked for, except any that an order of spins or orbitals brings, so the crystal may be unstable against one.", "The values with spin–orbit coupling rest on a further run, with no atom moved and the spins started along c. All the others leave it out. With Pa to Cm we haven't tested the coupling's effect on the formation energy against measurement, and it can differ much between functionals and between programs.", "The hull is built from a list of measured and predicted phases of these elements, in the same method. Most of those were relaxed by a learned potential and then loosely by DFT, which in a few left the potential's cell as it was.", "In our tests the cohesive energies of 22 transition metals missed by 0.4 eV per atom on average, and a compound carries its elements' errors in proportion.", "In our tests the cohesive energies of Th to Cm missed by up to 1 eV per atom.", "The density takes Pu's mass number as 244.", "The states at the Fermi level are averaged over about 0.1 eV.", "Our list of phases has no other structure of this formula, so none was compared.", "A partly filled 5f shell has several states in r²SCAN, and a calculation can end in one that is up to 0.1 eV per atom above the lowest, with another gap and another ranking of the magnetic orders. In our tests, r²SCAN's volumes for metals with moments on plutonium ran from 6% too small to 10% too large.", "The moments on plutonium are the spins alone, without the orbital moment, which opposes the spin and is usually as large or larger. The real moments on plutonium, and their order, may be quite different, and in many such metals they vanish.", "Plutonium has no stable isotope, so this crystal is radioactive.", "DFT can miss strong correlation in the 5f bands of plutonium, so the real states at the Fermi level may be quite different.", "r²SCAN can give a metal moments that are too large, or that the real one lacks, and can choose the wrong order."], "values": {"formation_energy_eV_per_atom": -1.289, "energy_above_hull_meV_per_atom": 0, "cohesive_energy_eV_per_atom": 4.69, "band_gap_eV": 0.0, "states_at_fermi_level_per_eV_per_atom": 0.34, "unenhanced_sommerfeld_coefficient_mJ_per_K2_per_mol_of_atoms": 0.81, "density_g_per_cm3": 9.57, "volume_Å3_per_atom": 20.47, "magnetic_order": "ferromagnetic", "kind_of_order_is_decided_in_this_method": true, "net_moment_μB_per_formula_unit": 13.0, "formation_energy_with_spin_orbit_eV_per_atom": -1.304, "band_gap_with_spin_orbit_eV": 0.0, "states_at_fermi_level_with_spin_orbit_per_eV_per_atom": 0.33, "dimensions_of_bonding": 3, "is_polar": false, "nearest_neighbours_Å": {"Mn–N": 1.97, "Pu–N": 2.23, "Mn–Te": 2.97}, "neighbours": {"Mn": "2 N at 1.97 Å (180° apart) and 4 Te at 2.97 Å [MnN₂Te₄ octahedron, angles 82 to 98°]", "Pu": "3 N (1 at 2.23 and 2 at 2.29 Å), 5 Te (1 at 3.25, 2 at 3.29 and 2 at 3.46 Å) and 1 Mn at 3.43 Å [PuN₃Te₅ square antiprism; 1 more Te at 4.13 Å]", "N": "1 Mn at 1.97 Å and 3 Pu (1 at 2.23 and 2 at 2.29 Å)", "Te": "2 Mn at 2.97 Å and 5 Pu (1 at 3.25, 2 at 3.29 and 2 at 3.46 Å)"}, "shortest_distances_of_other_pairs_Å": {"Pu–Pu": 3.5, "Mn–Mn": 3.9}, "lowest_mixture_of_other_formulas": [{"formula": "Pu2N2Te", "space_group": "I4/mmm", "share_of_atoms": 0.714, "formation_energy_eV_per_atom": -1.551, "structure_is_by_analogy": true}, {"formula": "MnTe", "space_group": "P4/nmm", "share_of_atoms": 0.286, "formation_energy_eV_per_atom": -0.607, "structure_is_from": "our own calculations"}], "energy_above_that_mixture_meV_per_atom": -7}, "structure": {"cell": {"a": 11.431, "b": 3.899, "c": 7.612, "beta": 122.35}, "sites": [["Mn", "2a", 0, 0, 0], ["Pu", "4i", 0.1931, 0, 0.7771], ["N", "4i", 0.1926, 0, 0.0695], ["Te", "4i", 0.4295, 0, 0.6631]], "relaxed_in": "r²SCAN", "before_relaxation": {"source": "a calculated one from the Alexandria database", "left_out_as_compressed": true, "compared_with": "the relaxed cell, which is over 3% larger"}}, "notes_on_the_results": {"notes": ["Through its 2 N and 4 Te, Mn shares faces with 2 Pu, edges with 2 Mn and 6 Pu, and corners with 8 Pu. Through its 3 N and 5 Te, Pu shares faces with 1 Mn and 3 Pu, edges with 3 Mn and 6 Pu, and corners with 4 Mn and 4 Pu.", "The formation energy is relative to antiferromagnetic δ-Mn (lower in r²SCAN than its usual form), distorted δ-Pu (not its usual form, antiferromagnetic in r²SCAN, unlike the real metal), N₂ molecules and trigonal Te.", "The MnTe in the mixture lies 49 meV per atom below its usual form, which is in space group P6_3/mmc (COD 1537607)."]}, "run_times": {"relaxation_and_ground_state": ["The learned potential PET-OMat, first guess at the structure, which DFT may not use (7 atoms): 12 s on 4 vCPUs (AMD EPYC).", "r²SCAN single point (7 atoms, 72 k-points, spin-polarised): 1.7 min on 4 vCPUs (Intel Xeon).", "r²SCAN single point, 19 runs (spin-polarised): from 31 s (7 atoms, 300 k-points, light settings) to 9.0 min (28 atoms, 120 k-points, light settings) on 16 vCPUs (Intel Xeon), summing to 34 min.", "r²SCAN relaxation, 2 runs (spin-polarised, 9 steps): 3.6 min (7 atoms, 288 k-points) and 4.0 min (14 atoms, 80 k-points) on 16 vCPUs (Intel Xeon).", "r²SCAN single point with band energies, 3 runs (7 atoms, 675 k-points, spin-polarised): from 82 s (bands at 30 k-points) to 2.0 min (bands at 10 k-points) on 16 vCPUs (Intel Xeon), summing to 5.1 min.", "r²SCAN single point with density of states (7 atoms, 135 k-points, 1,080-point k-mesh for the density of states, spin-polarised): 32 s on 16 vCPUs (Intel Xeon).", "r²SCAN+SOC single point with density of states (7 atoms, 135 k-points, 1,080-point k-mesh for the density of states): 6.4 min on 16 vCPUs (Intel Xeon).", "Together these used 14 vCPU-hours."]}}